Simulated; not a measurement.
{"material": "amorphous Sc₂O₃ on Si₃Ge", "family": "amorphous insulators on silicon, germanium and other cubic channels", "design": {"channel": "Si3Ge", "host": "Sc", "guest": null, "share": 0.4, "nitrogen": 0}, "what": "one periodic stack of amorphous Sc₂O₃ and Si₃Ge(001), with two interfaces", "formula": "Sc48Ge24O88Si64", "method": "A stack is periodic, with two abrupt interfaces on Si₃Ge(001), and has no native oxide, interlayer, hydrogen or fixed charge. The insulator has just enough extra anions to take the electrons of the faces' cut bonds. The channel is an unstrained, ordered cell of eight atoms, and not a random alloy. The insulator was melted and quenched between the faces by the learned potential PET-MAD, with every mass set to 25 u, under restraints that keep the channel whole, its back bonds free of anions, the anions apart and the film unpolarised. Then r²SCAN relaxed it for up to about eight steps at one k-point, with the channel's inner planes held, and lined up the two sides by the potentials at their atoms. The insulator's edges are medians over 6 cells of the glass alone, which PET-MAD quenched and r²SCAN relaxed. They are from PBE0 with 1/ε∞ of exact exchange, in one snapshot of PET-MAD's zero-point and 300 K vibrations. The channel's edges are HSE06's at r²SCAN's lattice, with the valence edge raised as spin–orbit coupling raises r²SCAN's. The code is our DFT code, but for the channel's lattice and spin–orbit shift and the glass's ε∞, which are VASP's.", "check_against_measurements": {"summary": "This method failed its check, against internal photoemission from one group on 12 channels and photoemission from seven groups on silicon. Between channels, a change in the insulator's conduction edge over the channel's valence edge was 0.68 eV off (root mean square), where 0.5 was allowed and predicting no change gives 0.70. A change of insulator was 0.69 eV off for electrons, against 0.64, and 0.87 for holes, against 0.92. Without silica, both were about twice as far off as predicting no change. Against internal photoemission, the conduction edges of insulators other than silica lay 0.5 eV too low on silicon, on average, and 0.5 eV too high on germanium. Barriers for holes were 0.7 eV too high on average, and Al₂O₃'s and HfO₂'s on silicon 0.9 to 2.3 eV too high. Nine of the alloy channels weren't compared, SiGe among them. The channel's gap, which the barrier for electrons subtracts, is unchecked, as are the density, the permittivity and the bonds.", "properties": {}}, "caveats": ["The potential feels no long-range field, and it sets where the ions near the interface end up, and so the interface's dipole. Melting eight pairs again in r²SCAN moved their mean barriers by up to 0.7 eV, and the standard errors leave that out.", "A stack has a gap if r²SCAN gives it over 0.3 eV at its one k-point. The others are averaged in, and the mean is unsound if they are the majority.", "By our own rule, a cell is partly crystallised if its cations' strongest Bragg peak is over half a perfect crystal's. Glassy ones have 0.15 to 0.4 of it, and some lie between.", "The hybrid's gaps of these glasses can miss those of real films by about 2 eV either way. Silica's is 9.9 eV against a measured 8.9 (Afanas'ev and Stesmans, 2000)."], "against_photoemission": "This very pair wasn't compared. In the check's Sc₂O₃ on Si, the insulator's conduction edge over the channel's valence edge is 0.33 eV below one group's measured value, and the barrier for holes is 0.51 eV above what follows from that group's gap of the insulator. This design may miss by another amount.", "this_stack": {"electron_barrier_ev": 2.225, "hole_barrier_ev": 2.637, "r2scan_gap_at_one_k_point_ev": 0.585}, "mean_of_all_stacks": {"electron_barrier_ev": 1.84, "hole_barrier_ev": 3.022, "percent_with_a_gap": 90.0}, "partly_crystallised": false, "strongest_bragg_peak_of_the_cations": 0.231, "mean_atom_of_the_channel_faces": {"bonds_to_insulator_anions": 1.938, "bonds_to_insulator_cations": 0.0, "bonds_along_the_face": 0.0, "share_with_under_four_bonds": 0.062}, "largest_force_left_ev_angstrom": 0.051, "quench_ps": 13.8, "structure_from_learned_potential": {"lattice_angstrom": [[10.99, 0.0, 0.0], [0.0, 10.99, 0.0], [0.0, 0.0, 31.466]], "sites_fractional": [["Si", 0.0241, 0.0316, 0.4363], ["Si", 0.2268, 0.2378, 0.4422], ["Si", 0.9833, 0.4754, 0.4398], ["Si", 0.2886, 0.7664, 0.4408], ["Si", 0.4894, 0.9834, 0.4429], ["Si", 0.7857, 0.2685, 0.4324], ["Si", 0.5191, 0.5364, 0.4421], ["Si", 0.7263, 0.7446, 0.4403], ["Ge", 0.1212, 0.3711, 0.3939], ["Si", 0.3756, 0.1274, 0.4004], ["Ge", 0.1322, 0.8736, 0.3993], ["Si", 0.3834, 0.6301, 0.3928], ["Ge", 0.6253, 0.3811, 0.3989], ["Si", 0.8906, 0.1326, 0.3888], ["Ge", 0.623, 0.8794, 0.3934], ["Si", 0.8737, 0.6271, 0.3997], ["Si", 0.0062, 0.2546, 0.3459], ["Ge", 0.2543, 0.0029, 0.3518], ["Si", 0.0002, 0.7492, 0.3536], ["Ge", 0.2521, 0.5017, 0.3508], ["Si", 0.4991, 0.251, 0.3536], ["Ge", 0.7536, 0.0034, 0.3495], ["Si", 0.5024, 0.7532, 0.3483], ["Ge", 0.752, 0.5047, 0.3512], ["Si", 0.1236, 0.1264, 0.3056], ["Si", 0.3764, 0.3736, 0.3056], ["Si", 0.1236, 0.6264, 0.3056], ["Si", 0.3764, 0.8736, 0.3056], ["Si", 0.6236, 0.1264, 0.3056], ["Si", 0.8764, 0.3736, 0.3056], ["Si", 0.6236, 0.6264, 0.3056], ["Si", 0.8764, 0.8736, 0.3056], ["Si", 0.9986, 0.0014, 0.2629], ["Si", 0.2514, 0.2486, 0.2629], ["Si", 0.9986, 0.5014, 0.2629], ["Si", 0.2514, 0.7486, 0.2629], ["Si", 0.4986, 0.0014, 0.2629], ["Si", 0.7514, 0.2486, 0.2629], ["Si", 0.4986, 0.5014, 0.2629], ["Si", 0.7514, 0.7486, 0.2629], ["Ge", 0.1236, 0.3736, 0.2193], ["Si", 0.3764, 0.1264, 0.2193], ["Ge", 0.1236, 0.8736, 0.2193], ["Si", 0.3764, 0.6264, 0.2193], ["Ge", 0.6236, 0.3736, 0.2193], ["Si", 0.8764, 0.1264, 0.2193], ["Ge", 0.6236, 0.8736, 0.2193], ["Si", 0.8764, 0.6264, 0.2193], ["Si", 0.9986, 0.2486, 0.1746], ["Ge", 0.2514, 0.0014, 0.1746], ["Si", 0.9986, 0.7486, 0.1746], ["Ge", 0.2514, 0.5014, 0.1746], ["Si", 0.4986, 0.2486, 0.1746], ["Ge", 0.7514, 0.0014, 0.1746], ["Si", 0.4986, 0.7486, 0.1746], ["Ge", 0.7514, 0.5014, 0.1746], ["Si", 0.1236, 0.1264, 0.131], ["Si", 0.3764, 0.3736, 0.131], ["Si", 0.1236, 0.6264, 0.131], ["Si", 0.3764, 0.8736, 0.131], ["Si", 0.6236, 0.1264, 0.131], ["Si", 0.8764, 0.3736, 0.131], ["Si", 0.6236, 0.6264, 0.131], ["Si", 0.8764, 0.8736, 0.131], ["Si", 0.9987, 0.0032, 0.0854], ["Si", 0.2486, 0.2456, 0.0866], ["Si", 0.0043, 0.4971, 0.0882], ["Si", 0.2471, 0.7484, 0.0881], ["Si", 0.4936, 0.0078, 0.0883], ["Si", 0.7507, 0.2482, 0.0846], ["Si", 0.5018, 0.5001, 0.0878], ["Si", 0.7528, 0.7471, 0.0895], ["Ge", 0.1189, 0.3656, 0.0413], ["Si", 0.3668, 0.1221, 0.0406], ["Ge", 0.1186, 0.8665, 0.0422], ["Si", 0.3748, 0.625, 0.0464], ["Ge", 0.6202, 0.3762, 0.0404], ["Si", 0.8797, 0.1286, 0.0379], ["Ge", 0.6193, 0.8737, 0.0502], ["Si", 0.8847, 0.6272, 0.0473], ["Si", 0.9776, 0.2734, 0.9908], ["Ge", 0.2641, 0.9595, 0.9934], ["Si", 0.9796, 0.7578, 0.997], ["Ge", 0.2628, 0.4885, 0.9991], ["Si", 0.4706, 0.2688, 0.9991], ["Ge", 0.7609, 0.9685, 0.0009], ["Si", 0.4874, 0.7628, 0.0058], ["Ge", 0.7734, 0.501, 0.9991], ["O", 0.6539, 0.198, 0.5669], ["O", 0.4295, 0.8626, 0.556], ["O", 0.6285, 0.1902, 0.8684], ["O", 0.3947, 0.8611, 0.9844], ["Sc", 0.2897, 0.2545, 0.5479], ["Sc", 0.2562, 0.7836, 0.6704], ["Sc", 0.5891, 0.0835, 0.9179], ["Sc", 0.776, 0.8983, 0.672], ["O", 0.045, 0.686, 0.8685], ["O", 0.3897, 0.618, 0.5622], ["O", 0.1989, 0.4288, 0.6462], ["Sc", 0.307, 0.0094, 0.7619], ["Sc", 0.7477, 0.8078, 0.582], ["O", 0.6773, 0.9477, 0.5513], ["O", 0.2976, 0.6097, 0.7597], ["O", 0.073, 0.5183, 0.4769], ["Sc", 0.4907, 0.7464, 0.6096], ["Sc", 0.006, 0.3532, 0.7751], ["O", 0.1194, 0.2185, 0.5627], ["O", 0.5332, 0.1955, 0.9614], ["O", 0.8589, 0.8405, 0.9839], ["O", 0.8981, 0.7394, 0.6212], ["O", 0.086, 0.9389, 0.5655], ["O", 0.6088, 0.6923, 0.5564], ["O", 0.5817, 0.6991, 0.9747], ["Sc", 0.4982, 0.0968, 0.8287], ["O", 0.8797, 0.3822, 0.9842], ["O", 0.8607, 0.2487, 0.8069], ["O", 0.849, 0.766, 0.7113], ["O", 0.5444, 0.5701, 0.7401], ["Sc", 0.7402, 0.3262, 0.8471], ["O", 0.4521, 0.5149, 0.4881], ["O", 0.6182, 0.121, 0.78], ["O", 0.4356, 0.3439, 0.571], ["O", 0.5869, 0.7564, 0.8879], ["O", 0.649, 0.8083, 0.6335], ["O", 0.401, 0.6336, 0.655], ["O", 0.1265, 0.1299, 0.4595], ["O", 0.4428, 0.0834, 0.7203], ["Sc", 0.8308, 0.1578, 0.6055], ["O", 0.7381, 0.2991, 0.64], ["O", 0.3323, 0.0795, 0.5531], ["Sc", 0.0312, 0.3186, 0.8881], ["O", 0.936, 0.4713, 0.6392], ["O", 0.0934, 0.4916, 0.8073], ["O", 0.7151, 0.3017, 0.7307], ["O", 0.2405, 0.1789, 0.6796], ["Sc", 0.9959, 0.8686, 0.7381], ["O", 0.2794, 0.7473, 0.874], ["O", 0.8792, 0.3711, 0.4563], ["O", 0.818, 0.7054, 0.8821], ["O", 0.7061, 0.4487, 0.5413], ["O", 0.3991, 0.8642, 0.4567], ["Sc", 0.5209, 0.0454, 0.5584], ["O", 0.7891, 0.5866, 0.9513], ["O", 0.4866, 0.1132, 0.6219], ["O", 0.3749, 0.3737, 0.9849], ["Sc", 0.4645, 0.7336, 0.5161], ["O", 0.1967, 0.9525, 0.9435], ["O", 0.5986, 0.7998, 0.7278], ["O", 0.8418, 0.9712, 0.6153], ["O", 0.6337, 0.4679, 0.8302], ["O", 0.3909, 0.8804, 0.6356], ["Sc", 0.7733, 0.2881, 0.5273], ["O", 0.1887, 0.4581, 0.5599], ["Sc", 0.7156, 0.6644, 0.7397], ["O", 0.7155, 0.033, 0.7079], ["Sc", 0.5542, 0.2811, 0.6172], ["Sc", 0.4679, 0.4968, 0.7986], ["Sc", 0.0654, 0.1195, 0.6883], ["O", 0.7402, 0.1873, 0.4724], ["Sc", 0.3637, 0.0482, 0.6619], ["O", 0.3308, 0.1371, 0.809], ["O", 0.178, 0.3359, 0.748], ["O", 0.1842, 0.9606, 0.6462], ["Sc", 0.1159, 0.6022, 0.7545], ["Sc", 0.9413, 0.5799, 0.9086], ["O", 0.0917, 0.7157, 0.6968], ["Sc", 0.032, 0.0626, 0.8128], ["Sc", 0.7789, 0.454, 0.6047], ["O", 0.9494, 0.2254, 0.7265], ["O", 0.0271, 0.2315, 0.9453], ["O", 0.7657, 0.8259, 0.4799], ["Sc", 0.2794, 0.347, 0.6947], ["O", 0.5925, 0.4843, 0.6154], ["O", 0.9503, 0.9935, 0.4782], ["O", 0.8949, 0.9799, 0.7819], ["Sc", 0.2643, 0.3093, 0.804], ["Sc", 0.0564, 0.3501, 0.6048], ["O", 0.4968, 0.6819, 0.8149], ["O", 0.6128, 0.6511, 0.456], ["Sc", 0.5358, 0.4957, 0.5535], ["Sc", 0.192, 0.5687, 0.8554], ["Sc", 0.9307, 0.6296, 0.6737], ["O", 0.4734, 0.347, 0.6794], ["O", 0.8726, 0.4065, 0.8821], ["Sc", 0.0152, 0.8867, 0.6231], ["O", 0.4521, 0.9237, 0.7957], ["Sc", 0.2376, 0.5127, 0.5033], ["Sc", 0.5767, 0.9712, 0.7428], ["O", 0.8898, 0.3324, 0.5738], ["O", 0.3282, 0.8603, 0.7236], ["Sc", 0.1349, 0.8305, 0.9007], ["O", 0.8703, 0.1159, 0.5416], ["O", 0.0365, 0.7109, 0.9524], ["O", 0.2681, 0.3152, 0.4844], ["O", 0.2745, 0.6953, 0.4861], ["Sc", 0.8481, 0.366, 0.6924], ["O", 0.1951, 0.7356, 0.6099], ["O", 0.038, 0.9311, 0.8563], ["O", 0.0418, 0.7469, 0.7826], ["Sc", 0.2639, 0.9133, 0.5835], ["Sc", 0.7585, 0.0052, 0.4991], ["Sc", 0.4414, 0.8183, 0.8577], ["O", 0.6974, 0.9621, 0.9481], ["Sc", 0.6697, 0.6472, 0.8441], ["Sc", 0.4343, 0.7297, 0.7546], ["O", 0.9668, 0.9624, 0.6836], ["Sc", 0.9296, 0.7825, 0.8313], ["O", 0.7771, 0.7045, 0.7982], ["O", 0.1243, 0.0172, 0.757], ["Sc", 0.0427, 0.0803, 0.5308], ["Sc", 0.5482, 0.521, 0.6773], ["Sc", 0.7996, 0.1442, 0.7563], ["O", 0.743, 0.5454, 0.6854], ["O", 0.5549, 0.0265, 0.4862], ["Sc", 0.7093, 0.758, 0.9343], ["O", 0.9841, 0.2076, 0.6403], ["O", 0.1062, 0.474, 0.9014], ["O", 0.9616, 0.4889, 0.73], ["O", 0.3307, 0.4501, 0.8386], ["O", 0.4773, 0.9934, 0.8805], ["O", 0.0958, 0.2392, 0.8314], ["Sc", 0.5435, 0.2499, 0.733], ["O", 0.4289, 0.338, 0.7687], ["Sc", 0.2639, 0.5651, 0.6068]]}, "structure_after_r2scan": {"lattice_angstrom": [[10.99, 0.0, 0.0], [0.0, 10.99, 0.0], [0.0, 0.0, 31.466]], "sites_fractional": [["Si", 0.021, 0.0316, 0.4345], ["Si", 0.2242, 0.2366, 0.4405], ["Si", 0.9823, 0.4746, 0.4383], ["Si", 0.2871, 0.7647, 0.4391], ["Si", 0.4867, 0.9813, 0.4412], ["Si", 0.7849, 0.2673, 0.4317], ["Si", 0.5186, 0.5352, 0.4402], ["Si", 0.7259, 0.7424, 0.439], ["Ge", 0.1202, 0.3709, 0.3928], ["Si", 0.3746, 0.1274, 0.4001], ["Ge", 0.1291, 0.8722, 0.3993], ["Si", 0.3826, 0.6295, 0.3918], ["Ge", 0.624, 0.3785, 0.3986], ["Si", 0.8885, 0.1327, 0.3877], ["Ge", 0.6225, 0.8786, 0.3929], ["Si", 0.8736, 0.6269, 0.3993], ["Si", 0.0054, 0.2538, 0.345], ["Ge", 0.2531, 0.0019, 0.3516], ["Si", 0.9993, 0.7483, 0.3528], ["Ge", 0.252, 0.5014, 0.3499], ["Si", 0.4984, 0.25, 0.3528], ["Ge", 0.7529, 0.0028, 0.3487], ["Si", 0.5021, 0.7527, 0.3476], ["Ge", 0.7517, 0.504, 0.3511], ["Si", 0.1236, 0.1264, 0.3056], ["Si", 0.3764, 0.3736, 0.3056], ["Si", 0.1236, 0.6264, 0.3056], ["Si", 0.3764, 0.8736, 0.3056], ["Si", 0.6236, 0.1264, 0.3056], ["Si", 0.8764, 0.3736, 0.3056], ["Si", 0.6236, 0.6264, 0.3056], ["Si", 0.8764, 0.8736, 0.3056], ["Si", 0.9986, 0.0014, 0.2629], ["Si", 0.2514, 0.2486, 0.2629], ["Si", 0.9986, 0.5014, 0.2629], ["Si", 0.2514, 0.7486, 0.2629], ["Si", 0.4986, 0.0014, 0.2629], ["Si", 0.7514, 0.2486, 0.2629], ["Si", 0.4986, 0.5014, 0.2629], ["Si", 0.7514, 0.7486, 0.2629], ["Ge", 0.1236, 0.3736, 0.2193], ["Si", 0.3764, 0.1264, 0.2193], ["Ge", 0.1236, 0.8736, 0.2193], ["Si", 0.3764, 0.6264, 0.2193], ["Ge", 0.6236, 0.3736, 0.2193], ["Si", 0.8764, 0.1264, 0.2193], ["Ge", 0.6236, 0.8736, 0.2193], ["Si", 0.8764, 0.6264, 0.2193], ["Si", 0.9986, 0.2486, 0.1746], ["Ge", 0.2514, 0.0014, 0.1746], ["Si", 0.9986, 0.7486, 0.1746], ["Ge", 0.2514, 0.5014, 0.1746], ["Si", 0.4986, 0.2486, 0.1746], ["Ge", 0.7514, 0.0014, 0.1746], ["Si", 0.4986, 0.7486, 0.1746], ["Ge", 0.7514, 0.5014, 0.1746], ["Si", 0.1236, 0.1264, 0.131], ["Si", 0.3764, 0.3736, 0.131], ["Si", 0.1236, 0.6264, 0.131], ["Si", 0.3764, 0.8736, 0.131], ["Si", 0.6236, 0.1264, 0.131], ["Si", 0.8764, 0.3736, 0.131], ["Si", 0.6236, 0.6264, 0.131], ["Si", 0.8764, 0.8736, 0.131], ["Si", 0.9991, 0.0021, 0.0852], ["Si", 0.2509, 0.2435, 0.0865], ["Si", 0.003, 0.4975, 0.0886], ["Si", 0.2451, 0.7496, 0.0885], ["Si", 0.4946, 0.0065, 0.0882], ["Si", 0.7504, 0.2477, 0.0847], ["Si", 0.5038, 0.4973, 0.0879], ["Si", 0.7525, 0.7476, 0.0896], ["Ge", 0.1081, 0.3572, 0.0417], ["Si", 0.367, 0.1183, 0.0402], ["Ge", 0.117, 0.8653, 0.0416], ["Si", 0.3791, 0.6309, 0.0479], ["Ge", 0.6207, 0.3732, 0.0396], ["Si", 0.8754, 0.1246, 0.0375], ["Ge", 0.6189, 0.8719, 0.0495], ["Si", 0.882, 0.6258, 0.0475], ["Si", 0.9685, 0.2664, 0.9894], ["Ge", 0.262, 0.9576, 0.9929], ["Si", 0.9763, 0.7544, 0.9975], ["Ge", 0.2768, 0.4679, 0.0141], ["Si", 0.4722, 0.2624, 0.9994], ["Ge", 0.7588, 0.965, 0.9995], ["Si", 0.4877, 0.7643, 0.0044], ["Ge", 0.7728, 0.4988, 0.0003], ["O", 0.6477, 0.1885, 0.5662], ["O", 0.4245, 0.8565, 0.5545], ["O", 0.6169, 0.1818, 0.8673], ["O", 0.3942, 0.8614, 0.9834], ["Sc", 0.2836, 0.2489, 0.5461], ["Sc", 0.2504, 0.7711, 0.6686], ["Sc", 0.5782, 0.0759, 0.9165], ["Sc", 0.7747, 0.8862, 0.6713], ["O", 0.0379, 0.675, 0.8698], ["O", 0.3812, 0.6108, 0.5606], ["O", 0.1993, 0.4082, 0.6448], ["Sc", 0.3009, 0.0137, 0.7555], ["Sc", 0.7423, 0.8011, 0.5811], ["O", 0.6717, 0.9407, 0.5503], ["O", 0.2943, 0.6072, 0.7626], ["O", 0.071, 0.517, 0.476], ["Sc", 0.4849, 0.7387, 0.608], ["Sc", 0.9896, 0.3501, 0.7755], ["O", 0.1139, 0.2106, 0.5622], ["O", 0.5294, 0.1944, 0.9595], ["O", 0.8583, 0.839, 0.9829], ["O", 0.8909, 0.732, 0.6219], ["O", 0.0801, 0.9312, 0.5633], ["O", 0.6017, 0.6852, 0.555], ["O", 0.5754, 0.6942, 0.9729], ["Sc", 0.4855, 0.0886, 0.827], ["O", 0.8796, 0.3824, 0.9834], ["O", 0.8426, 0.2566, 0.8058], ["O", 0.8435, 0.7544, 0.7113], ["O", 0.5344, 0.5665, 0.7384], ["Sc", 0.7248, 0.3236, 0.8475], ["O", 0.4524, 0.5122, 0.4864], ["O", 0.6106, 0.1165, 0.7797], ["O", 0.4312, 0.3376, 0.568], ["O", 0.5813, 0.7544, 0.8871], ["O", 0.6427, 0.8014, 0.6323], ["O", 0.3917, 0.6259, 0.6532], ["O", 0.1235, 0.1294, 0.4572], ["O", 0.4522, 0.0747, 0.716], ["Sc", 0.8257, 0.1494, 0.6052], ["O", 0.7304, 0.2899, 0.6389], ["O", 0.3241, 0.0721, 0.548], ["Sc", 0.02, 0.3106, 0.8862], ["O", 0.9307, 0.4615, 0.6392], ["O", 0.0835, 0.4826, 0.8089], ["O", 0.7065, 0.291, 0.7285], ["O", 0.2382, 0.155, 0.6922], ["Sc", 0.988, 0.8573, 0.739], ["O", 0.2722, 0.736, 0.8746], ["O", 0.8786, 0.3704, 0.4542], ["O", 0.8103, 0.6947, 0.8818], ["O", 0.7022, 0.4408, 0.5413], ["O", 0.3963, 0.8631, 0.4551], ["Sc", 0.5142, 0.0381, 0.5554], ["O", 0.7829, 0.5827, 0.9521], ["O", 0.4681, 0.1082, 0.6182], ["O", 0.3743, 0.3704, 0.9853], ["Sc", 0.4583, 0.7273, 0.5146], ["O", 0.1934, 0.9456, 0.9431], ["O", 0.5944, 0.7925, 0.7279], ["O", 0.8375, 0.9624, 0.6144], ["O", 0.6195, 0.4629, 0.8286], ["O", 0.3826, 0.8703, 0.6332], ["Sc", 0.7672, 0.2792, 0.5276], ["O", 0.1832, 0.4497, 0.5589], ["Sc", 0.7089, 0.6533, 0.7392], ["O", 0.721, 0.0206, 0.7092], ["Sc", 0.545, 0.2737, 0.6154], ["Sc", 0.4525, 0.4959, 0.7955], ["Sc", 0.0569, 0.1068, 0.6892], ["O", 0.7394, 0.1848, 0.4714], ["Sc", 0.3584, 0.0344, 0.6608], ["O", 0.3223, 0.1357, 0.8042], ["O", 0.1637, 0.3505, 0.7461], ["O", 0.1794, 0.9582, 0.6424], ["Sc", 0.1131, 0.5884, 0.7544], ["Sc", 0.9329, 0.5689, 0.9095], ["O", 0.0896, 0.6982, 0.697], ["Sc", 0.0344, 0.0475, 0.8126], ["Sc", 0.7723, 0.4456, 0.6048], ["O", 0.9434, 0.2167, 0.7274], ["O", 0.0166, 0.2238, 0.944], ["O", 0.7646, 0.8216, 0.4794], ["Sc", 0.2755, 0.3339, 0.6965], ["O", 0.5845, 0.4776, 0.6141], ["O", 0.9463, 0.9934, 0.4763], ["O", 0.8913, 0.9759, 0.7826], ["Sc", 0.2498, 0.3085, 0.8016], ["Sc", 0.0511, 0.34, 0.6047], ["O", 0.4901, 0.6791, 0.8142], ["O", 0.6128, 0.6483, 0.4542], ["Sc", 0.5317, 0.49, 0.5518], ["Sc", 0.1846, 0.5603, 0.8563], ["Sc", 0.9265, 0.6195, 0.674], ["O", 0.4679, 0.3373, 0.6772], ["O", 0.8622, 0.4002, 0.8824], ["Sc", 0.0114, 0.8775, 0.6209], ["O", 0.4424, 0.92, 0.7929], ["Sc", 0.234, 0.5097, 0.5028], ["Sc", 0.5775, 0.9648, 0.7426], ["O", 0.8835, 0.3222, 0.5744], ["O", 0.3236, 0.8589, 0.7196], ["Sc", 0.1282, 0.8195, 0.9018], ["O", 0.8654, 0.1084, 0.5414], ["O", 0.0334, 0.7038, 0.9534], ["O", 0.2639, 0.3132, 0.4831], ["O", 0.2728, 0.6927, 0.4842], ["Sc", 0.8401, 0.3564, 0.6919], ["O", 0.1845, 0.7258, 0.6094], ["O", 0.0331, 0.9168, 0.8565], ["O", 0.0338, 0.7332, 0.7824], ["Sc", 0.2578, 0.9103, 0.581], ["Sc", 0.7549, 0.0001, 0.4983], ["Sc", 0.4325, 0.8106, 0.8576], ["O", 0.6925, 0.9585, 0.947], ["Sc", 0.66, 0.6404, 0.8435], ["Sc", 0.4281, 0.7322, 0.7543], ["O", 0.9664, 0.9461, 0.6827], ["Sc", 0.9243, 0.7687, 0.8319], ["O", 0.7695, 0.6953, 0.7979], ["O", 0.1182, 0.0008, 0.7568], ["Sc", 0.0377, 0.0745, 0.5294], ["Sc", 0.5408, 0.5119, 0.6762], ["Sc", 0.7929, 0.1383, 0.7573], ["O", 0.7337, 0.535, 0.684], ["O", 0.5525, 0.0237, 0.4848], ["Sc", 0.7047, 0.7533, 0.9333], ["O", 0.98, 0.197, 0.6407], ["O", 0.0968, 0.4625, 0.9017], ["O", 0.9457, 0.483, 0.7303], ["O", 0.3211, 0.4419, 0.837], ["O", 0.4649, 0.987, 0.879], ["O", 0.0832, 0.2294, 0.8287], ["Sc", 0.535, 0.2429, 0.7316], ["O", 0.409, 0.3383, 0.7625], ["Sc", 0.258, 0.5548, 0.6059]]}, "definitions": "The barrier for holes is the channel's valence edge less the insulator's, and that for electrons is the insulator's conduction edge less the channel's. By our own rule, the glass's valence edge passes over one filled level for every 20 anions, which in oxides usually puts it 0.2 to 0.7 eV under the highest, and with nitrogen can put it further. Its conduction edge passes over up to as many empty levels that are spread over fewer than ten atoms.", "run_times": ["r²SCAN and HSE06 on the channel's crystal in our DFT code (8 atoms): 120 s on 16 vCPUs (Intel Xeon).", "melt, quench and vibrations of the glass with PET-MAD, 6 runs (105 atoms): 959 to 2,937 s each on 4 vCPUs (AMD EPYC, Intel Xeon).", "r²SCAN relaxation of the glass in our DFT code, 6 runs (105 atoms): 75 to 466 s each on 16 vCPUs (AMD EPYC, Intel Xeon).", "levels of the glass in our DFT code, once with HSE06 and twice with dielectric-dependent PBE0, 6 runs (105 atoms): 253 to 497 s each on 16 vCPUs (AMD EPYC).", "melt and quench of the insulator on the channel with PET-MAD, 10 runs (224 atoms): 526 to 924 s each on 16 vCPUs (Intel Xeon).", "r²SCAN relaxation of the stack in our DFT code, 10 runs (224 atoms): 149 to 356 s each on 16 vCPUs (AMD EPYC)."]}